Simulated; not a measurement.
{"formula": "Ca2Ag5Zn2", "space_group": "P4/mmm", "property": "plasma frequency and Fermi velocity", "method": {"name": "r²SCAN", "program": "The DFT code and BoltzTraP2 26.3.1", "known_error": "In our tests on 28 metals, its plasma frequencies missed the measured ones by 13% in the median and were mostly too high, most of all in the magnets Fe and FeSn, at 1.7 and 2.6 times the measured."}, "notes": ["BoltzTraP2 interpolated the bands from 720 irreducible k-points. The sums over the Fermi surface are at 300 K, without spin–orbit coupling. The plasma frequency is Drude's, unscreened. All electrons are taken to have one mean free path λ, which isn't calculated. Correlations that make electrons heavier are left out."], "values": {"plasma_frequency_eV": 5.94, "rms_fermi_velocity_1e5_m_per_s": 8.69, "resistivity_times_mean_free_path_1e-16_ohm_m2": 13.0, "lowest_plasma_frequency_eV": 4.74, "highest_plasma_frequency_eV": 6.46, "resistivity_times_mean_free_path_along_best_axis_1e-16_ohm_m2": 11.4, "resistivity_times_mean_free_path_along_worst_axis_1e-16_ohm_m2": 18.4}, "structure": {"cell": {"a": 4.326, "c": 9.689}, "sites": [["Ca", "1a", 0, 0, 0], ["Ca", "1b", 0, 0, 0.5], ["Ag", "1c", 0.5, 0.5, 0], ["Ag", "4i", 0, 0.5, 0.2228], ["Zn", "2h", 0.5, 0.5, 0.3739]], "relaxed_in": "r²SCAN", "starting_structure": "a calculated one from the Alexandria database"}, "ground_state": {"method": "r²SCAN", "program": "dft", "energy_above_hull_meV_per_atom": 59, "magnetic_order": "none"}, "notes_on_the_results": {"notes": ["The plasma frequency is 6.46 eV in the ab plane and 4.74 along c, with a root mean square of 5.94. On their own k-mesh, these sums have 0.36 states per eV and atom at the Fermi level.", "The resistivity times λ is 11.4 × 10⁻¹⁶ Ω m² in the ab plane and 18.4 along c, with a harmonic mean of 13.0."]}, "run_times": {"this_property": ["r²SCAN single point with band energies (9 atoms, 256 k-points, bands at 50 k-points): 16 s on 4 vCPUs (AMD EPYC).", "r²SCAN single point with band energies, 6 runs (9 atoms, 256 k-points): from 10 s (bands at 126 k-points) to 20 s (bands at 720 k-points) on 16 vCPUs (AMD EPYC), summing to 78 s.", "BoltzTraP2, band interpolation and Boltzmann transport, 4 runs (9 atoms, 8 bands): from 20 s (50 irreducible k-points) to 30 s (288 irreducible k-points) on 4 vCPUs (AMD EPYC), summing to 98 s.", "Together these used 28 vCPU-minutes."]}}